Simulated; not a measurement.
{"material": "amorphous SiO₂/largely crystalline HfO₂ with an oxide layer of 50% Ra and 50% Th", "family": "dipole layers between amorphous silica and largely crystalline hafnia", "design": {"dopant": "Ra", "codopant": "Th", "share": 50}, "added_cations_1e14_per_cm2": {"Ra": 3.63, "Th": 3.63}, "method": "Learned potentials made this structure. NEP89 quenched the two films, and PET-MAD relaxed them, and then, with every mass set to 25 u, melted the middle of the stack at 5000 K, held it at 3200 K for 4.5 ps, cooled it to 1400 K in 9 ps and then to 100 K, and relaxed it. r²SCAN at 500 eV (PAW, Γ point, dipole correction) then relaxed it for up to 12 steps, towards 0.12 eV/Å. Atoms tagged 0 stayed where the potentials put them, and those tagged 2 moved as one body. The undoped stacks' and crystalline oxides' values were calculated beforehand in the DFT code, with the same PAW files. A threshold shift is the vacuum step of a blank, which is the same stack with a layer of HfO₂, less this stack's.", "check_against_measurements": "This method missed its check: for six elements, differences between mean shifts were 0.32 V off, where 0.25 was allowed and predicting no change gives 0.44. That supports a large change's direction, and not its size. The other quantities are unchecked. No measured shift was compared for Ra. No measured shift was compared for Th.", "limits": "There is no silicon channel, gate metal or fixed charge, and the layer was put at the interface by hand. The potentials have no explicit long-range electrostatics. PET-MAD's energies favour large dipoles more than r²SCAN's do, so it probably exaggerates differences between layers. The slab's free faces can set its gap. The melt's height is fixed by an assumed volume for each oxide, which the added thickness mostly repeats.", "note": "This is one small glass. Its step scatters from glass to glass by 0.6 to 1.2 V, depending on the layer, so only the mean of many is a prediction. A state's shares are as the DFT code divides it among the atoms, and another division would give other shares.", "zero_of_the_shifts": "The blank only adds HfO₂ to HfO₂, which should shift nothing, yet its vacuum step lies 0.26 ± 0.05 V from that of the stack with no layer, for an unknown cause. So the zero of these shifts is unsure by about that much, and those from the blank were mostly more negative than the measured ones.", "threshold_shift_of_all_cells_V": {"mean": -0.759, "standard_error": 0.076, "cells": 128, "mean_from_the_stack_with_no_layer": -0.494}, "r2SCAN": {"vacuum_step_hafnia_less_silica_eV": 0.55, "slab_gap_eV": 3.152, "highest_filled_state_shares": {"O": 0.95, "Si": 0.0, "Hf": 0.04, "Ra": 0.01, "Th": 0.0}, "lowest_empty_state_shares": {"O": 0.25, "Si": 0.03, "Hf": 0.04, "Ra": 0.01, "Th": 0.68}, "threshold_shift_V": -2.043, "largest_force_left_eV_per_angstrom": 0.207, "dopants": {"Ra": {"effective_coordination_number": 6.09, "oxygen_bond_angstrom": 2.829, "share_of_its_oxygens_on_Si": 0.25, "share_of_its_oxygens_on_Hf": 0.88}, "Th": {"effective_coordination_number": 4.64, "oxygen_bond_angstrom": 2.284, "share_of_its_oxygens_on_Si": 0.56, "share_of_its_oxygens_on_Hf": 0.44}}, "Si_O_Si_bridges": 41, "oxygens_on_one_Si": 14, "O_O_bonds": 0}, "HSE06_on_that_structure": {"vacuum_step_hafnia_less_silica_eV": 0.531, "slab_gap_eV": 4.257}, "structure_from_the_learned_potentials": {"cell_angstrom": [10.5, 10.5, 30.0], "elements": "O Si Si O O Si Si O O Si O O Si O O O O O Si O O O O O O O O O Si O O Si O O O Si Si O O O Si O O O Si O O Si O O Si Si Si O Si O O O O Si O O Si Si Si O Si Si O O O O Hf Hf O Hf Hf O O O Hf Hf O O O O O O O O O O Hf O O O Hf Hf Hf O O O O O O Hf O Hf O O O O O O O O O Hf Hf Hf O O O Hf O O O Hf O O Hf Hf Hf O O Hf O O Hf O O Hf O Hf O Ra O O O Ra O Ra Th Th Th Ra O O O O O O Th O", "tags": "10001011111010010011000010101010111011110000100001011100011010100010011012111211221212221212222112122111222112121122222121111112121121222211112211111111111111111111", "positions_angstrom": [[10.406, 0.242, 9.776], [2.773, 7.508, 6.103], [5.548, 6.995, 6.907], [3.584, 1.217, 7.848], [2.553, 0.471, 10.175], [3.217, 6.475, 8.614], [9.748, 5.776, 10.504], [2.791, 5.543, 12.984], [4.892, 10.047, 9.69], [6.649, 9.999, 17.924], [8.381, 2.478, 9.252], [2.497, 7.604, 7.703], [10.0, 1.82, 12.835], [8.548, 8.969, 5.945], [0.393, 4.509, 6.682], [7.298, 6.51, 12.728], [6.854, 7.806, 7.419], [10.115, 5.268, 9.045], [3.921, 0.806, 9.357], [1.84, 6.728, 17.544], [9.142, 8.653, 8.516], [6.147, 5.694, 6.146], [2.276, 0.732, 5.716], [8.913, 0.657, 7.483], [0.763, 5.944, 11.125], [10.33, 0.14, 5.338], [0.758, 1.082, 12.047], [8.212, 4.478, 7.389], [1.083, 1.115, 10.451], [4.796, 1.503, 5.566], [8.983, 4.502, 11.161], [2.027, 4.667, 6.636], [2.984, 6.878, 10.159], [1.246, 2.703, 10.156], [6.591, 3.63, 10.619], [0.05, 9.358, 8.936], [5.238, 3.638, 9.622], [1.964, 7.921, 12.354], [6.021, 0.466, 11.941], [0.996, 4.688, 15.766], [6.69, 4.342, 6.846], [7.545, 0.778, 5.222], [4.416, 7.71, 5.951], [2.776, 3.269, 6.226], [6.228, 10.022, 10.652], [5.593, 3.934, 7.989], [2.401, 5.958, 5.668], [9.656, 5.201, 7.497], [9.346, 6.672, 6.887], [8.58, 2.118, 11.893], [8.824, 0.057, 5.95], [1.892, 6.815, 13.584], [7.867, 7.799, 11.901], [0.81, 8.326, 9.921], [1.202, 10.078, 6.043], [2.55, 5.073, 8.124], [4.798, 6.534, 8.268], [8.887, 7.086, 10.795], [4.652, 2.145, 9.902], [6.364, 1.635, 5.979], [4.202, 4.545, 10.485], [6.475, 1.238, 7.561], [8.164, 3.157, 10.701], [3.366, 1.736, 6.333], [7.773, 1.135, 8.545], [0.888, 9.844, 7.634], [1.632, 7.366, 10.886], [8.456, 7.984, 7.211], [6.737, 3.186, 5.734], [8.573, 8.814, 12.886], [7.427, 0.114, 9.727], [1.851, 8.677, 5.45], [4.377, 3.869, 20.573], [4.579, 2.154, 24.352], [8.918, 2.677, 18.147], [9.985, 5.755, 19.655], [1.142, 8.983, 20.56], [2.828, 1.005, 24.776], [6.918, 9.098, 16.585], [8.897, 0.563, 16.671], [2.826, 10.071, 23.249], [6.331, 10.069, 23.247], [6.622, 8.495, 11.073], [4.578, 3.406, 22.77], [4.166, 4.913, 18.832], [6.331, 8.697, 24.717], [9.829, 8.696, 24.728], [8.089, 8.658, 22.766], [2.843, 9.871, 21.143], [2.826, 6.258, 24.778], [6.363, 10.122, 21.156], [4.579, 0.682, 22.961], [9.826, 4.816, 23.253], [8.078, 5.934, 22.958], [6.329, 1.004, 24.775], [6.378, 1.09, 17.777], [10.182, 0.782, 18.225], [4.578, 7.404, 24.349], [2.569, 6.075, 19.245], [1.07, 8.658, 22.766], [8.081, 3.408, 22.768], [8.562, 7.049, 19.732], [0.912, 9.741, 18.718], [0.187, 3.312, 13.051], [1.077, 0.685, 22.96], [2.825, 4.817, 23.255], [4.577, 5.931, 22.962], [1.207, 3.071, 20.642], [6.235, 4.316, 21.016], [6.33, 3.446, 24.723], [3.066, 2.404, 20.266], [8.08, 0.685, 22.957], [8.838, 6.583, 15.424], [2.759, 4.924, 21.115], [1.077, 3.407, 22.773], [2.824, 8.697, 24.717], [6.328, 6.256, 24.776], [8.08, 2.152, 24.351], [6.328, 4.818, 23.252], [7.874, 8.673, 20.653], [4.579, 8.656, 22.766], [7.948, 9.828, 18.955], [6.148, 7.594, 20.539], [10.445, 3.68, 17.092], [0.95, 1.92, 17.263], [10.492, 1.67, 20.063], [9.936, 4.414, 21.085], [8.08, 7.404, 24.348], [3.305, 7.85, 19.579], [9.824, 3.444, 24.727], [6.098, 2.076, 13.126], [7.482, 2.303, 16.569], [1.075, 7.405, 24.35], [8.968, 3.506, 15.63], [9.825, 6.252, 24.778], [9.828, 10.066, 23.251], [9.828, 1.001, 24.778], [1.076, 5.933, 22.962], [4.737, 8.942, 20.562], [0.097, 8.69, 15.993], [0.906, 6.983, 20.246], [0.418, 6.694, 16.051], [2.828, 3.447, 24.728], [1.077, 2.151, 24.355], [6.953, 3.885, 13.341], [7.694, 2.189, 20.479], [6.33, 3.793, 17.036], [9.496, 0.907, 14.008], [5.252, 9.447, 18.609], [3.802, 3.793, 16.331], [1.108, 4.345, 18.99], [6.857, 6.286, 17.626], [2.292, 3.694, 11.816], [8.776, 9.474, 15.082], [8.979, 4.969, 13.958], [2.942, 9.113, 17.011], [5.07, 5.604, 14.893], [9.732, 5.585, 17.658], [2.336, 7.315, 15.024], [0.344, 6.387, 13.815], [9.794, 9.6, 21.102], [6.475, 1.509, 14.9], [5.297, 5.425, 12.906], [4.304, 3.059, 12.992]]}, "structure_after_r2SCAN": {"cell_angstrom": [10.5, 10.5, 30.0], "elements": "O Si Si O O Si Si O O Si O O Si O O O O O Si O O O O O O O O O Si O O Si O O O Si Si O O O Si O O O Si O O Si O O Si Si Si O Si O O O O Si O O Si Si Si O Si Si O O O O Hf Hf O Hf Hf O O O Hf Hf O O O O O O O O O O Hf O O O Hf Hf Hf O O O O O O Hf O Hf O O O O O O O O O Hf Hf Hf O O O Hf O O O Hf O O Hf Hf Hf O O Hf O O Hf O O Hf O Hf O Ra O O O Ra O Ra Th Th Th Ra O O O O O O Th O", "tags": "10001011111010010011000010101010111011110000100001011100011010100010011012111211221212221212222112122111222112121122222121111112121121222211112211111111111111111111", "positions_angstrom": [[10.384, 0.232, 9.774], [2.773, 7.508, 6.103], [5.548, 6.995, 6.907], [3.584, 1.217, 7.848], [2.531, 0.476, 10.169], [3.217, 6.475, 8.614], [9.725, 5.783, 10.51], [2.579, 5.516, 13.124], [4.877, 10.062, 9.655], [6.154, 10.04, 17.989], [8.406, 2.472, 9.227], [2.497, 7.604, 7.703], [9.972, 1.791, 12.834], [8.548, 8.969, 5.945], [0.393, 4.509, 6.682], [7.198, 6.462, 12.604], [6.854, 7.806, 7.419], [10.115, 5.268, 9.045], [3.903, 0.821, 9.366], [1.4, 6.694, 17.544], [9.142, 8.653, 8.516], [6.147, 5.694, 6.146], [2.276, 0.732, 5.716], [8.913, 0.657, 7.483], [0.756, 5.939, 11.094], [10.33, 0.14, 5.338], [0.757, 1.084, 12.042], [8.212, 4.478, 7.389], [1.057, 1.116, 10.438], [4.796, 1.503, 5.566], [8.974, 4.492, 11.141], [2.027, 4.667, 6.636], [2.973, 6.896, 10.156], [1.184, 2.691, 10.112], [6.607, 3.612, 10.556], [0.05, 9.358, 8.936], [5.234, 3.651, 9.626], [1.911, 7.896, 12.381], [5.958, 0.487, 11.899], [0.295, 4.745, 15.701], [6.69, 4.342, 6.846], [7.545, 0.778, 5.222], [4.416, 7.71, 5.951], [2.776, 3.269, 6.226], [6.205, 10.027, 10.63], [5.593, 3.934, 7.989], [2.401, 5.958, 5.668], [9.656, 5.201, 7.497], [9.346, 6.672, 6.887], [8.621, 2.098, 11.846], [8.824, 0.057, 5.95], [1.64, 6.815, 13.626], [7.798, 7.791, 11.886], [0.823, 8.33, 9.909], [1.202, 10.078, 6.043], [2.55, 5.073, 8.124], [4.798, 6.534, 8.268], [8.876, 7.105, 10.791], [4.612, 2.172, 9.904], [6.364, 1.635, 5.979], [4.228, 4.599, 10.461], [6.475, 1.238, 7.561], [8.167, 3.139, 10.684], [3.366, 1.736, 6.333], [7.773, 1.135, 8.545], [0.888, 9.844, 7.634], [1.617, 7.362, 10.897], [8.456, 7.984, 7.211], [6.737, 3.186, 5.734], [8.4, 8.833, 12.902], [7.418, 0.121, 9.722], [1.851, 8.677, 5.45], [3.763, 3.976, 20.668], [3.957, 2.246, 24.454], [8.297, 2.825, 18.197], [9.318, 5.874, 19.724], [0.564, 9.061, 20.669], [2.206, 1.098, 24.878], [6.541, 9.157, 16.656], [8.474, 0.654, 16.725], [2.204, 10.164, 23.351], [5.709, 10.162, 23.349], [6.576, 8.491, 11.008], [3.956, 3.499, 22.872], [3.542, 5.011, 18.92], [5.709, 8.79, 24.819], [9.207, 8.789, 24.83], [7.468, 8.751, 22.868], [2.244, 9.97, 21.257], [2.204, 6.351, 24.88], [5.75, 10.226, 21.232], [3.957, 0.775, 23.063], [9.204, 4.909, 23.355], [7.456, 6.027, 23.06], [5.708, 1.098, 24.877], [5.843, 1.113, 17.751], [9.607, 0.87, 18.394], [3.956, 7.497, 24.451], [1.956, 6.17, 19.358], [0.448, 8.751, 22.868], [7.459, 3.501, 22.87], [7.888, 7.16, 19.737], [0.33, 9.854, 18.84], [0.158, 3.281, 13.069], [0.456, 0.778, 23.062], [2.203, 4.91, 23.358], [3.955, 6.024, 23.064], [0.576, 3.209, 20.758], [5.605, 4.381, 21.149], [5.708, 3.539, 24.825], [2.42, 2.516, 20.447], [7.459, 0.778, 23.059], [8.49, 6.578, 15.323], [2.148, 5.051, 21.214], [0.455, 3.5, 22.875], [2.202, 8.79, 24.819], [5.706, 6.349, 24.878], [7.459, 2.245, 24.453], [5.706, 4.911, 23.354], [7.273, 8.765, 20.748], [3.958, 8.75, 22.868], [7.43, 9.987, 19.064], [5.538, 7.689, 20.779], [9.87, 3.771, 17.223], [0.374, 2.042, 17.452], [9.86, 1.801, 20.199], [9.322, 4.555, 21.183], [7.458, 7.497, 24.45], [2.629, 7.988, 19.679], [9.202, 3.537, 24.829], [5.842, 2.046, 13.154], [6.931, 2.375, 16.622], [0.453, 7.498, 24.452], [8.476, 3.5, 15.68], [9.203, 6.345, 24.88], [9.207, 10.159, 23.353], [9.206, 1.094, 24.88], [0.454, 6.026, 23.064], [4.15, 9.012, 20.652], [-0.354, 8.767, 16.038], [0.244, 7.088, 20.27], [-0.034, 6.804, 16.081], [2.206, 3.54, 24.83], [0.456, 2.244, 24.457], [6.72, 3.815, 13.263], [7.105, 2.236, 20.616], [5.699, 3.837, 16.728], [9.468, 0.922, 14.03], [4.777, 9.425, 18.664], [3.178, 4.47, 16.244], [0.47, 4.465, 19.088], [6.476, 6.397, 17.313], [2.156, 3.692, 11.861], [8.35, 9.679, 15.116], [8.848, 4.889, 14.02], [2.335, 9.309, 17.157], [4.949, 5.953, 14.772], [9.22, 5.742, 17.694], [1.982, 7.3, 15.098], [0.07, 6.453, 13.694], [9.194, 9.671, 21.204], [6.343, 1.345, 14.834], [5.182, 5.472, 12.854], [4.041, 3.008, 13.014]]}, "run_times": ["melt and quench of 2 cells with the learned potential PET-MAD, 64 runs (164 atoms): 2,146 to 8,077 s each on 4 vCPUs (AMD EPYC, Intel Xeon).", "r²SCAN relaxation, 128 runs (164 atoms): 296 to 2,464 s each on 16 vCPUs (AMD EPYC, Intel Xeon).", "HSE06 single point, 4 runs (164 atoms): 992 to 1,272 s each on 16 vCPUs (Intel Xeon)."]}